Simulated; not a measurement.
{"formula": "La3Cu3Ga2", "space_group": "Cmcm", "property": "optical response and colour of a metal", "method": {"name": "r²SCAN", "program": "dft", "known_error": "In our tests on 21 metals, its reflectance near 633 nm missed the measured one by 4 percentage points in the median, but by 19 to 28 in copper, TiN and AuAl₂, and in an earlier test by 38 in VN."}, "notes": ["The spectrum is that of independent particles, without local fields or spin–orbit coupling. The free electrons' damping isn't calculated, but taken as 0.1 eV. The transitions between bands are smeared by 0.1 eV, and their lifetimes, which would smooth peaks and dips, are left out.", "A reflectance is a flat surface's at normal incidence, and the colour is that of its mirror reflection in daylight. They and ε are means over polarisations. The film is free-standing and has that mean ε, and the sunlight is AM1.5G. The sphere is far smaller than the wavelength, and a value for a range is a mean over photon energy.", "r²SCAN puts the filled d bands of Cu too high, so any transitions from them begin too low, in a true metal by some tenths of an eV. r²SCAN misplaces the f levels of La, so the transitions from or to them are unreliable.", "The lowest plasmon is taken as the first energy at which ε₁ rises through zero with an ε₂ under 2, or under 5 if that zero is sharp. The strongest peak of energy loss can lie far higher. Over 8 eV ε₁ often grazes zero, so the plasmon can be many eV wide, and another zero could have counted. Its energy hasn't been tested against measurement."], "values": {"unscreened_plasma_energy_of_free_electrons_eV": 2.54, "least_unscreened_plasma_energy_over_polarisations_eV": 2.29, "polarisation_of_plasmon_and_onset": "along a", "lowest_plasmon_eV": 12.5, "interband_onset_eV": null, "reflectance_percent": {"450 nm": 55, "550 nm": 57, "633 nm": 58, "650 nm": 58}, "permittivity_at_633_nm": {"ε1": -4.9, "ε2": 18}, "interband_ε2": {"0.5 eV": 70, "0.75 eV": 58, "1 eV": 43, "1.25 eV": 33, "1.5 eV": 28, "2 eV": 18, "3 eV": 8.6, "5 eV": 7.9}, "plasmonic_quality_−ε1/ε2_at_633_nm": 0.27, "colour_CIELAB": {"L*": 80, "a*": 0, "b*": 2, "C*": 2}, "sunlight_absorbed_by_an_opaque_piece_percent": 39, "daylight_through_a_10_nm_film_percent": 27, "width_of_hyperbolic_range_eV": 0.0, "absorption_of_a_small_sphere_in_water_um2_per_um3": {"400 to 700 nm": 21, "700 to 1350 nm": 4.9}, "mean_interband_ε2_from_800_to_2500_nm": 45}, "structure": {"cell": {"a": 4.496, "b": 10.74, "c": 14.85}, "sites": [["La", "4c", 0, 0.0905, 0.25], ["La", "8f", 0, 0.3944, 0.0987], ["Cu", "4c", 0, 0.7964, 0.25], ["Cu", "8f", 0, 0.1107, 0.0411], ["Ga", "8f", 0, 0.3064, 0.6008]], "relaxed_in": "r²SCAN", "starting_structure": "a calculated one from the Alexandria database"}, "ground_state": {"method": "r²SCAN", "program": "dft", "energy_above_hull_meV_per_atom": 46, "magnetic_order": "none"}, "notes_on_the_results": {"notes": ["The free electrons' plasma energy is 2.54 eV (2.8 along a, 2.3 along b and 2.5 along c). The plasmon is given for light polarised along a, where the crystal conducts best. That polarisation's ε₁ first rises through zero at 0.55 eV, but with an ε₂ of 60 that is too damped to count as a plasmon. The lowest zero that is sharp, or has little loss, is the plasmon at 12.50 eV.", "For light polarised along a, the ε₂ of the transitions between bands is already over 1 at 0.3 eV, the lowest energy that is looked at, so no onset is given. A clear window, in which it stays under 1 just above the plasmon, is looked for only where the plasmon lies under 5 eV.", "At 633 nm, depending on the polarisation, it reflects 56% along a, 58% along b and 60% along c, a contrast of 4 points.", "The absorption of a small sphere of it in water has no strong, clear peak between 0.5 and 5 eV, but rises to 64 μm² per μm³ by 5 eV. The sphere's plasmon needs ε₁ near −3.5 and a small ε₂.", "From 3.35 eV to 4.42 eV, ε₁ is negative for one polarisation and positive for another, and that is the widest of several such stretches. But to count as hyperbolic it has to be larger in size than ε₂ in both, and no such range is 0.05 eV wide. Within that stretch it comes nearest at 3.92 eV, where ε is 2.2 + 8.5i along a, −2.5 + 7.6i along b and −1.1 + 7.4i along c."]}, "run_times": {"this_property": ["r²SCAN single point with independent-particle optics (16 atoms, 160 k-points, 40-point k-mesh for the optics, 291 bands, k·p interpolation between the k-points): 2.3 min on 4 vCPUs (AMD EPYC)."]}}